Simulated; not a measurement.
{"series": "one dangling bond's passivants (at H124, a dangling bond on Si, backed by three Si) in a stack of HfO₂ on Si(001), by the passivant", "what_changes": "the passivant", "about": "These values are gathered from the members' own records, and the series may have further members that aren't given here. A pair of members is compared in the methods that have both. The methods disagree on it if two put it in opposite orders, each by more than any stated margin, and it's otherwise too close to tell if one is within that margin. Signs are counted likewise. A percentage is null where the mean size is within the margin. Agreement between methods doesn't show that they're right.", "quantities": [{"quantity": "the energy that passivation takes up, in eV, with atoms exchanged with their elements and the Fermi level at mid-gap in Si", "methods_and_checks": ["Plane-wave PAW DFT, with waves that fade out about a cutoff of 510 eV and end at 561, the one k-point (¼, ¼, ¼) and 0.01 eV of Gaussian smearing. The meta-GGA r²SCAN and the screened hybrid HSE06 each relaxed all the atoms, at a fixed lattice. The learned potential PET-MAD proposed the forms. Each defect is in its lowest held charge, and a group such as OH is whole unless a note says otherwise. A layer's band edges are calculated apart, in the same functional on a k-mesh, and lined up by the potential at its inner atoms. They are the bulk material's, and lack a thin layer's confinement, though a monolayer's are those of the lone sheet. A crystal's have r²SCAN's shift from spin–orbit coupling, which nothing else has, and a glass's lie in the tails of its bands. Against 10 measured activation energies of H₂'s reaction with dangling bonds and of the H's loss, with zero-point terms, HSE06 was 0.35 eV off on average (16% of their size). That missed our marks, but beat predicting no change between like cases. The others' mean misses were: HISS 0.36 eV (17%), r²SCAN 0.39 eV (18%). At the Si and Ge of a channel, its barriers counted from H₂ in the gas were on average 0.33 eV too low (21%), and its energies to free an H atom 0.48 eV too high (18%). Some of the measured barriers count from H₂ dissolved in the oxide, which could move that first error by 0.1 eV (6%) either way. Those are all in Si, SiGe, SiC or SiO₂, and no other material's, passivant's or step's energy was checked. r²SCAN's anharmonic X–H stretches were on average 2.6% from 12 measured ones, some of them on free surfaces. That failed our check, as it did no better between like cases than predicting no change. Against 10 measured levels of dangling bonds at Si and SiC under SiO₂, HSE06 was 0.58 eV off on average (28% of the gap). That failed our check, as it did no better between like cases than predicting no change. On Si its +1/0 levels were on average 0.31 eV too low (28%), and its 0/−1 levels 0.13 eV too high (12%). On SiC those of a C adatom over a second-layer C, which may not be the measured centre, were 2.01 eV too high (62%). Against 46 measured levels of main-group defects in bulk crystals, placed in the middle of such stacks' channels, HSE06 gave a value for 43, and was 0.13 eV off on average (7% of the gap). That missed our marks, but beat predicting no change between like cases. Against 24 measured levels of transition metals placed likewise, HSE06 was 0.18 eV off on average (13% of the gap). That passed our check. Against 9 measured levels in insulators, which are less surely assigned, HSE06 gave a value for 7, and was 0.54 eV off on average (8% of the insulator's calculated gap), mostly too low. That missed our marks, but beat predicting no change between like cases. Against 36 measured valence offsets at insulators, HSE06 was 0.73 eV off on average (36% of their size), mostly too low. That missed our marks, but beat predicting no change between like cases. HSE06's isotropic hyperfine couplings were a median of 22% from 9 measured ones. That missed our marks, but beat predicting no change between like cases. For HfO₂ on Si(001), the HSE06 barrier for holes from Si into amorphous HfO₂, as a mean over its interfaces, is 0.20 eV (8%) under the median of 6 laboratories' measurements, which span 0.6 eV. For HfO₂ on Si(001), the HSE06 barrier for electrons from the valence edge of Si into amorphous HfO₂, as a mean over its interfaces, is 0.07 eV (2%) under one laboratory's measurement. "], "members": [{"member": "B in place of the Si", "note": "At mid-gap HSE06 has the charge −1 when bare, and 0 with the passivant.", "HSE06": 1.1, "HISS": 1.06, "r²SCAN": 1.14}, {"member": "Cl", "note": "At mid-gap HSE06 has the charge −1 when bare, and 0 with the passivant. The stack was built round an H atom at this site, so a larger passivant may have less room than one that was there as the insulator grew. In HSE06 the passivant isn't only a cap, as it also bonds to other atoms: in charge 0, Hf169. Such a charge's energies aren't those of one bond.", "HSE06": -2.32, "HISS": -2.63, "r²SCAN": -2.42}, {"member": "F", "note": "At mid-gap HSE06 has the charge −1 when bare, and 0 with the passivant. The stack was built round an H atom at this site, so a larger passivant may have less room than one that was there as the insulator grew. In HSE06 the passivant isn't only a cap, as it also bonds to other atoms: in charge 0, Hf169. Such a charge's energies aren't those of one bond.", "HSE06": -4.74, "HISS": -5.16, "r²SCAN": -4.78}, {"member": "H", "note": "At mid-gap HSE06 has the charge −1 when bare, and 0 with the passivant.", "HSE06": -0.65, "HISS": -0.84, "r²SCAN": -0.58}, {"member": "N in place of the Si", "note": "At mid-gap HSE06 has the charge −1 when bare, and 0 with the passivant. With the passivant: In HSE06's charge −1 and −2 every held start rebonded, so that the defect left the site at which it was made, or spread into the glass. A level to a charge that stayed includes that rearrangement, which needn't be undone when the carrier returns.", "HSE06": -0.48, "HISS": -0.6, "r²SCAN": -0.45}, {"member": "NH₂", "note": "At mid-gap HSE06 has the charge −1 when bare, and 0 with the passivant. The stack was built round an H atom at this site, so a larger passivant may have less room than one that was there as the insulator grew. In HSE06 the passivant isn't only a cap, as it also bonds to other atoms: in charge 0, Hf169. Such a charge's energies aren't those of one bond.", "HSE06": -2.76, "HISS": -3.17, "r²SCAN": -2.75}, {"member": "O", "note": "At mid-gap HSE06 has the charge −1 when bare, and −1 with the passivant. The stack was built round an H atom at this site, so a larger passivant may have less room than one that was there as the insulator grew. In HSE06 the passivant isn't only a cap, as it also bonds to other atoms: in charge −1, Hf169. Such a charge's energies aren't those of one bond.", "HSE06": -4.64, "HISS": -5.01, "r²SCAN": -4.8}, {"member": "OH", "note": "At mid-gap HSE06 has the charge −1 when bare, and 0 with the passivant. The stack was built round an H atom at this site, so a larger passivant may have less room than one that was there as the insulator grew. In HSE06 the passivant isn't only a cap, as it also bonds to other atoms: in charge 0, Hf169. Such a charge's energies aren't those of one bond. With the passivant: In r²SCAN charge 0 lies 0.47 eV lower, by its relaxation alone, once the defect has moved to a site nearby, which isn't counted here.", "HSE06": -4.61, "HISS": -5.05, "r²SCAN": -4.63}, {"member": "P in place of the Si", "note": "At mid-gap HSE06 has the charge −1 when bare, and 0 with the passivant.", "HSE06": -1.13, "HISS": -1.29, "r²SCAN": -1.05}, {"member": "SH", "note": "At mid-gap HSE06 has the charge −1 when bare, and 0 with the passivant. The stack was built round an H atom at this site, so a larger passivant may have less room than one that was there as the insulator grew. In HSE06 the passivant isn't only a cap, as it also bonds to other atoms: in charge 0, Hf169. Such a charge's energies aren't those of one bond. With the passivant: In r²SCAN charge 0 lies 0.47 eV lower, by its relaxation alone, once the defect has moved to a site nearby, which isn't counted here.", "HSE06": -1.73, "HISS": -2.07, "r²SCAN": -1.8}, {"member": "Sb in place of the Si", "note": "At mid-gap HSE06 has the charge −1 when bare, and 0 with the passivant.", "HSE06": -0.82, "HISS": -1.06, "r²SCAN": -0.78}], "agreement": {"margin": 0.05, "all methods": {"on_each_member's_sign": {"agree": 11, "disagree": 0}, "on_each_pair's_order": {"agree": 53, "disagree": 0, "too_close_to_tell": 2}}, "HISS against HSE06": {"on_each_member's_sign": {"agree": 11, "disagree": 0}, "on_each_pair's_order": {"agree": 54, "disagree": 0, "too_close_to_tell": 1}, "mean_difference": -0.276, "mean_absolute_difference_as_percent_of_the_mean_size": 12.2, "mean_absolute_difference_in_changes_between_members_as_percent_of_their_mean_size": 7.0}, "r²SCAN against HSE06": {"on_each_member's_sign": {"agree": 11, "disagree": 0}, "on_each_pair's_order": {"agree": 53, "disagree": 0, "too_close_to_tell": 2}, "mean_difference": -0.0109, "mean_absolute_difference_as_percent_of_the_mean_size": 2.6, "mean_absolute_difference_in_changes_between_members_as_percent_of_their_mean_size": 3.9}}}, {"quantity": "the level 0/−1 with the passivant, in eV over the valence edge of Si", "methods_and_checks": ["Plane-wave PAW DFT, with waves that fade out about a cutoff of 510 eV and end at 561, the one k-point (¼, ¼, ¼) and 0.01 eV of Gaussian smearing. The meta-GGA r²SCAN and the screened hybrid HSE06 each relaxed all the atoms, at a fixed lattice. The learned potential PET-MAD proposed the forms. Each defect is in its lowest held charge, and a group such as OH is whole unless a note says otherwise. A layer's band edges are calculated apart, in the same functional on a k-mesh, and lined up by the potential at its inner atoms. They are the bulk material's, and lack a thin layer's confinement, though a monolayer's are those of the lone sheet. A crystal's have r²SCAN's shift from spin–orbit coupling, which nothing else has, and a glass's lie in the tails of its bands. Against 10 measured activation energies of H₂'s reaction with dangling bonds and of the H's loss, with zero-point terms, HSE06 was 0.35 eV off on average (16% of their size). That missed our marks, but beat predicting no change between like cases. The others' mean misses were: HISS 0.36 eV (17%), r²SCAN 0.39 eV (18%). At the Si and Ge of a channel, its barriers counted from H₂ in the gas were on average 0.33 eV too low (21%), and its energies to free an H atom 0.48 eV too high (18%). Some of the measured barriers count from H₂ dissolved in the oxide, which could move that first error by 0.1 eV (6%) either way. Those are all in Si, SiGe, SiC or SiO₂, and no other material's, passivant's or step's energy was checked. r²SCAN's anharmonic X–H stretches were on average 2.6% from 12 measured ones, some of them on free surfaces. That failed our check, as it did no better between like cases than predicting no change. Against 10 measured levels of dangling bonds at Si and SiC under SiO₂, HSE06 was 0.58 eV off on average (28% of the gap). That failed our check, as it did no better between like cases than predicting no change. On Si its +1/0 levels were on average 0.31 eV too low (28%), and its 0/−1 levels 0.13 eV too high (12%). On SiC those of a C adatom over a second-layer C, which may not be the measured centre, were 2.01 eV too high (62%). Against 46 measured levels of main-group defects in bulk crystals, placed in the middle of such stacks' channels, HSE06 gave a value for 43, and was 0.13 eV off on average (7% of the gap). That missed our marks, but beat predicting no change between like cases. Against 24 measured levels of transition metals placed likewise, HSE06 was 0.18 eV off on average (13% of the gap). That passed our check. Against 9 measured levels in insulators, which are less surely assigned, HSE06 gave a value for 7, and was 0.54 eV off on average (8% of the insulator's calculated gap), mostly too low. That missed our marks, but beat predicting no change between like cases. Against 36 measured valence offsets at insulators, HSE06 was 0.73 eV off on average (36% of their size), mostly too low. That missed our marks, but beat predicting no change between like cases. HSE06's isotropic hyperfine couplings were a median of 22% from 9 measured ones. That missed our marks, but beat predicting no change between like cases. For HfO₂ on Si(001), the HSE06 barrier for holes from Si into amorphous HfO₂, as a mean over its interfaces, is 0.20 eV (8%) under the median of 6 laboratories' measurements, which span 0.6 eV. For HfO₂ on Si(001), the HSE06 barrier for electrons from the valence edge of Si into amorphous HfO₂, as a mean over its interfaces, is 0.07 eV (2%) under one laboratory's measurement. "], "members": [{"member": "B in place of the Si", "HSE06": 0.82, "HISS": 1.07, "TASK": 0.57, "r²SCAN": 0.51}, {"member": "N in place of the Si", "note": "In HSE06 these two charges are never the lowest together. With the passivant: In HSE06's charge −1 and −2 every held start rebonded, so that the defect left the site at which it was made, or spread into the glass. A level to a charge that stayed includes that rearrangement, which needn't be undone when the carrier returns.", "HSE06": 1.73, "HISS": 1.97, "TASK": 1.23, "r²SCAN": 1.24}], "agreement": {"margin": 0.05, "HISS against HSE06": {"on_each_member's_sign": {"agree": 2, "disagree": 0}, "on_each_pair's_order": {"agree": 1, "disagree": 0}, "mean_difference": 0.245, "mean_absolute_difference_as_percent_of_the_mean_size": 19.2, "mean_absolute_difference_in_changes_between_members_as_percent_of_their_mean_size": 1.1}, "TASK against HSE06": {"on_each_member's_sign": {"agree": 2, "disagree": 0}, "on_each_pair's_order": {"agree": 1, "disagree": 0}, "mean_difference": -0.375, "mean_absolute_difference_as_percent_of_the_mean_size": 29.4, "mean_absolute_difference_in_changes_between_members_as_percent_of_their_mean_size": 27.5}, "r²SCAN against HSE06": {"on_each_member's_sign": {"agree": 2, "disagree": 0}, "on_each_pair's_order": {"agree": 1, "disagree": 0}, "mean_difference": -0.4, "mean_absolute_difference_as_percent_of_the_mean_size": 31.4, "mean_absolute_difference_in_changes_between_members_as_percent_of_their_mean_size": 19.8}}}, {"quantity": "the level −1/−2 with the passivant, in eV over the valence edge of Si", "methods_and_checks": ["Plane-wave PAW DFT, with waves that fade out about a cutoff of 510 eV and end at 561, the one k-point (¼, ¼, ¼) and 0.01 eV of Gaussian smearing. The meta-GGA r²SCAN and the screened hybrid HSE06 each relaxed all the atoms, at a fixed lattice. The learned potential PET-MAD proposed the forms. Each defect is in its lowest held charge, and a group such as OH is whole unless a note says otherwise. A layer's band edges are calculated apart, in the same functional on a k-mesh, and lined up by the potential at its inner atoms. They are the bulk material's, and lack a thin layer's confinement, though a monolayer's are those of the lone sheet. A crystal's have r²SCAN's shift from spin–orbit coupling, which nothing else has, and a glass's lie in the tails of its bands. Against 10 measured activation energies of H₂'s reaction with dangling bonds and of the H's loss, with zero-point terms, HSE06 was 0.35 eV off on average (16% of their size). That missed our marks, but beat predicting no change between like cases. The others' mean misses were: HISS 0.36 eV (17%), r²SCAN 0.39 eV (18%). At the Si and Ge of a channel, its barriers counted from H₂ in the gas were on average 0.33 eV too low (21%), and its energies to free an H atom 0.48 eV too high (18%). Some of the measured barriers count from H₂ dissolved in the oxide, which could move that first error by 0.1 eV (6%) either way. Those are all in Si, SiGe, SiC or SiO₂, and no other material's, passivant's or step's energy was checked. r²SCAN's anharmonic X–H stretches were on average 2.6% from 12 measured ones, some of them on free surfaces. That failed our check, as it did no better between like cases than predicting no change. Against 10 measured levels of dangling bonds at Si and SiC under SiO₂, HSE06 was 0.58 eV off on average (28% of the gap). That failed our check, as it did no better between like cases than predicting no change. On Si its +1/0 levels were on average 0.31 eV too low (28%), and its 0/−1 levels 0.13 eV too high (12%). On SiC those of a C adatom over a second-layer C, which may not be the measured centre, were 2.01 eV too high (62%). Against 46 measured levels of main-group defects in bulk crystals, placed in the middle of such stacks' channels, HSE06 gave a value for 43, and was 0.13 eV off on average (7% of the gap). That missed our marks, but beat predicting no change between like cases. Against 24 measured levels of transition metals placed likewise, HSE06 was 0.18 eV off on average (13% of the gap). That passed our check. Against 9 measured levels in insulators, which are less surely assigned, HSE06 gave a value for 7, and was 0.54 eV off on average (8% of the insulator's calculated gap), mostly too low. That missed our marks, but beat predicting no change between like cases. Against 36 measured valence offsets at insulators, HSE06 was 0.73 eV off on average (36% of their size), mostly too low. That missed our marks, but beat predicting no change between like cases. HSE06's isotropic hyperfine couplings were a median of 22% from 9 measured ones. That missed our marks, but beat predicting no change between like cases. For HfO₂ on Si(001), the HSE06 barrier for holes from Si into amorphous HfO₂, as a mean over its interfaces, is 0.20 eV (8%) under the median of 6 laboratories' measurements, which span 0.6 eV. For HfO₂ on Si(001), the HSE06 barrier for electrons from the valence edge of Si into amorphous HfO₂, as a mean over its interfaces, is 0.07 eV (2%) under one laboratory's measurement. "], "members": [{"member": "B in place of the Si", "HSE06": 1.35, "HISS": 1.74, "TASK": 1.06, "r²SCAN": 1.11}, {"member": "N in place of the Si", "note": "In HSE06 these two charges are never the lowest together. With the passivant: In HSE06's charge −1 and −2 every held start rebonded, so that the defect left the site at which it was made, or spread into the glass. A level to a charge that stayed includes that rearrangement, which needn't be undone when the carrier returns.", "HSE06": 0.82, "HISS": 1.2, "TASK": 0.63, "r²SCAN": 0.6}], "agreement": {"margin": 0.05, "HISS against HSE06": {"on_each_member's_sign": {"agree": 2, "disagree": 0}, "on_each_pair's_order": {"agree": 1, "disagree": 0}, "mean_difference": 0.385, "mean_absolute_difference_as_percent_of_the_mean_size": 35.5, "mean_absolute_difference_in_changes_between_members_as_percent_of_their_mean_size": 1.9}, "TASK against HSE06": {"on_each_member's_sign": {"agree": 2, "disagree": 0}, "on_each_pair's_order": {"agree": 1, "disagree": 0}, "mean_difference": -0.24, "mean_absolute_difference_as_percent_of_the_mean_size": 22.1, "mean_absolute_difference_in_changes_between_members_as_percent_of_their_mean_size": 18.9}, "r²SCAN against HSE06": {"on_each_member's_sign": {"agree": 2, "disagree": 0}, "on_each_pair's_order": {"agree": 1, "disagree": 0}, "mean_difference": -0.23, "mean_absolute_difference_as_percent_of_the_mean_size": 21.2, "mean_absolute_difference_in_changes_between_members_as_percent_of_their_mean_size": 3.8}}}, {"quantity": "the binding energy against the free atoms or radicals, in eV, with the Fermi level at mid-gap in Si", "methods_and_checks": ["Plane-wave PAW DFT, with waves that fade out about a cutoff of 510 eV and end at 561, the one k-point (¼, ¼, ¼) and 0.01 eV of Gaussian smearing. The meta-GGA r²SCAN and the screened hybrid HSE06 each relaxed all the atoms, at a fixed lattice. The learned potential PET-MAD proposed the forms. Each defect is in its lowest held charge, and a group such as OH is whole unless a note says otherwise. A layer's band edges are calculated apart, in the same functional on a k-mesh, and lined up by the potential at its inner atoms. They are the bulk material's, and lack a thin layer's confinement, though a monolayer's are those of the lone sheet. A crystal's have r²SCAN's shift from spin–orbit coupling, which nothing else has, and a glass's lie in the tails of its bands. Against 10 measured activation energies of H₂'s reaction with dangling bonds and of the H's loss, with zero-point terms, HSE06 was 0.35 eV off on average (16% of their size). That missed our marks, but beat predicting no change between like cases. The others' mean misses were: HISS 0.36 eV (17%), r²SCAN 0.39 eV (18%). At the Si and Ge of a channel, its barriers counted from H₂ in the gas were on average 0.33 eV too low (21%), and its energies to free an H atom 0.48 eV too high (18%). Some of the measured barriers count from H₂ dissolved in the oxide, which could move that first error by 0.1 eV (6%) either way. Those are all in Si, SiGe, SiC or SiO₂, and no other material's, passivant's or step's energy was checked. r²SCAN's anharmonic X–H stretches were on average 2.6% from 12 measured ones, some of them on free surfaces. That failed our check, as it did no better between like cases than predicting no change. Against 10 measured levels of dangling bonds at Si and SiC under SiO₂, HSE06 was 0.58 eV off on average (28% of the gap). That failed our check, as it did no better between like cases than predicting no change. On Si its +1/0 levels were on average 0.31 eV too low (28%), and its 0/−1 levels 0.13 eV too high (12%). On SiC those of a C adatom over a second-layer C, which may not be the measured centre, were 2.01 eV too high (62%). Against 46 measured levels of main-group defects in bulk crystals, placed in the middle of such stacks' channels, HSE06 gave a value for 43, and was 0.13 eV off on average (7% of the gap). That missed our marks, but beat predicting no change between like cases. Against 24 measured levels of transition metals placed likewise, HSE06 was 0.18 eV off on average (13% of the gap). That passed our check. Against 9 measured levels in insulators, which are less surely assigned, HSE06 gave a value for 7, and was 0.54 eV off on average (8% of the insulator's calculated gap), mostly too low. That missed our marks, but beat predicting no change between like cases. Against 36 measured valence offsets at insulators, HSE06 was 0.73 eV off on average (36% of their size), mostly too low. That missed our marks, but beat predicting no change between like cases. HSE06's isotropic hyperfine couplings were a median of 22% from 9 measured ones. That missed our marks, but beat predicting no change between like cases. For HfO₂ on Si(001), the HSE06 barrier for holes from Si into amorphous HfO₂, as a mean over its interfaces, is 0.20 eV (8%) under the median of 6 laboratories' measurements, which span 0.6 eV. For HfO₂ on Si(001), the HSE06 barrier for electrons from the valence edge of Si into amorphous HfO₂, as a mean over its interfaces, is 0.07 eV (2%) under one laboratory's measurement. "], "members": [{"member": "Cl", "note": "At mid-gap HSE06 has the charge −1 when bare, and 0 with the passivant. The stack was built round an H atom at this site, so a larger passivant may have less room than one that was there as the insulator grew. In HSE06 the passivant isn't only a cap, as it also bonds to other atoms: in charge 0, Hf169. Such a charge's energies aren't those of one bond.", "HSE06": 3.62, "HISS": 3.84, "r²SCAN": 3.71}, {"member": "F", "note": "At mid-gap HSE06 has the charge −1 when bare, and 0 with the passivant. The stack was built round an H atom at this site, so a larger passivant may have less room than one that was there as the insulator grew. In HSE06 the passivant isn't only a cap, as it also bonds to other atoms: in charge 0, Hf169. Such a charge's energies aren't those of one bond.", "HSE06": 5.51, "HISS": 5.81, "r²SCAN": 5.64}, {"member": "H", "note": "At mid-gap HSE06 has the charge −1 when bare, and 0 with the passivant.", "HSE06": 2.91, "HISS": 3.1, "r²SCAN": 2.91}, {"member": "NH₂", "note": "At mid-gap HSE06 has the charge −1 when bare, and 0 with the passivant. The stack was built round an H atom at this site, so a larger passivant may have less room than one that was there as the insulator grew. In HSE06 the passivant isn't only a cap, as it also bonds to other atoms: in charge 0, Hf169. Such a charge's energies aren't those of one bond.", "HSE06": 4.24, "HISS": 4.53, "r²SCAN": 4.24}, {"member": "O", "note": "At mid-gap HSE06 has the charge −1 when bare, and −1 with the passivant. The stack was built round an H atom at this site, so a larger passivant may have less room than one that was there as the insulator grew. In HSE06 the passivant isn't only a cap, as it also bonds to other atoms: in charge −1, Hf169. Such a charge's energies aren't those of one bond.", "HSE06": 7.36, "HISS": 7.54, "r²SCAN": 7.62}, {"member": "OH", "note": "At mid-gap HSE06 has the charge −1 when bare, and 0 with the passivant. The stack was built round an H atom at this site, so a larger passivant may have less room than one that was there as the insulator grew. In HSE06 the passivant isn't only a cap, as it also bonds to other atoms: in charge 0, Hf169. Such a charge's energies aren't those of one bond. With the passivant: In r²SCAN charge 0 lies 0.47 eV lower, by its relaxation alone, once the defect has moved to a site nearby, which isn't counted here.", "HSE06": 5.0, "HISS": 5.28, "r²SCAN": 5.08}, {"member": "SH", "note": "At mid-gap HSE06 has the charge −1 when bare, and 0 with the passivant. The stack was built round an H atom at this site, so a larger passivant may have less room than one that was there as the insulator grew. In HSE06 the passivant isn't only a cap, as it also bonds to other atoms: in charge 0, Hf169. Such a charge's energies aren't those of one bond. With the passivant: In r²SCAN charge 0 lies 0.47 eV lower, by its relaxation alone, once the defect has moved to a site nearby, which isn't counted here.", "HSE06": 3.08, "HISS": 3.3, "r²SCAN": 3.24}], "agreement": {"margin": 0.05, "all methods": {"on_each_member's_sign": {"agree": 7, "disagree": 0}, "on_each_pair's_order": {"agree": 21, "disagree": 0}}, "HISS against HSE06": {"on_each_member's_sign": {"agree": 7, "disagree": 0}, "on_each_pair's_order": {"agree": 21, "disagree": 0}, "mean_difference": 0.24, "mean_absolute_difference_as_percent_of_the_mean_size": 5.3, "mean_absolute_difference_in_changes_between_members_as_percent_of_their_mean_size": 3.2}, "r²SCAN against HSE06": {"on_each_member's_sign": {"agree": 7, "disagree": 0}, "on_each_pair's_order": {"agree": 21, "disagree": 0}, "mean_difference": 0.103, "mean_absolute_difference_as_percent_of_the_mean_size": 2.3, "mean_absolute_difference_in_changes_between_members_as_percent_of_their_mean_size": 5.9}}}]}